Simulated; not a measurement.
{"formula": "LaScGe3", "space_group": "P6_3/mmc", "property": "optical response and colour of a metal", "method": {"name": "r²SCAN", "program": "dft", "known_error": "In our tests on 21 metals, its reflectance near 633 nm missed the measured one by 4 percentage points in the median, but by 19 to 28 in copper, TiN and AuAl₂, and in an earlier test by 38 in VN."}, "notes": ["The spectrum is that of independent particles, without local fields or spin–orbit coupling. The free electrons' damping isn't calculated, but taken as 0.1 eV. The transitions between bands are smeared by 0.1 eV, and their lifetimes, which would smooth peaks and dips, are left out.", "A reflectance is a flat surface's at normal incidence, and the colour is that of its mirror reflection in daylight. They and ε are means over polarisations. The film is free-standing and has that mean ε, and the sunlight is AM1.5G. The sphere is far smaller than the wavelength, and a value for a range is a mean over photon energy.", "These are the figures of the magnetic order that is given, and can change much with that order. The plasma energy and colour can be far off if the moments are false. r²SCAN misplaces the f levels of La, so the transitions from or to them are unreliable.", "The lowest plasmon is taken as the first energy at which ε₁ rises through zero with an ε₂ under 2, or under 5 if that zero is sharp. The strongest peak of energy loss can lie far higher. Over 8 eV ε₁ often grazes zero, so the plasmon can be many eV wide, and another zero could have counted. Its energy hasn't been tested against measurement."], "caution": "The crystal's structure or ground state is in some doubt; see the notes after the results.", "structure": {"cell": {"a": 6.422, "c": 6.24}, "sites": [["La", "2c", "1/3", "2/3", 0.25], ["Sc", "2a", 0, 0, 0], ["Ge", "6h", 0.7972, 0.5944, 0.25]], "relaxed_in": "r²SCAN", "starting_structure": "a calculated one from the Alexandria database"}, "values": {"unscreened_plasma_energy_of_free_electrons_eV": 3.4, "least_unscreened_plasma_energy_over_polarisations_eV": 3.18, "polarisation_of_plasmon_and_onset": "along c", "lowest_plasmon_eV": 15.23, "interband_onset_eV": null, "reflectance_percent": {"450 nm": 48, "550 nm": 47, "633 nm": 51, "650 nm": 52}, "permittivity_at_633_nm": {"ε1": 3.0, "ε2": 20}, "interband_ε2": {"0.5 eV": 18, "0.75 eV": 16, "1 eV": 29, "1.25 eV": 27, "1.5 eV": 21, "2 eV": 19, "3 eV": 16, "5 eV": 8.7}, "colour_CIELAB": {"L*": 75, "a*": 3, "b*": -1, "C*": 3}, "sunlight_absorbed_by_an_opaque_piece_percent": 48, "daylight_through_a_10_nm_film_percent": 26, "width_of_hyperbolic_range_eV": 0.0, "absorption_of_a_small_sphere_in_water_um2_per_um3": {"400 to 700 nm": 13, "700 to 1350 nm": 4.9}, "mean_interband_ε2_from_800_to_2500_nm": 23}, "ground_state": {"method": "r²SCAN", "program": "dft", "energy_above_hull_meV_per_atom": 28, "magnetic_order": "ferromagnetic"}, "notes_on_the_results": {"notes": ["The free electrons' plasma energy is 3.40 eV (3.2 across c and 3.8 along c). The plasmon is given for light polarised along c, where the crystal conducts best. That polarisation's ε₁ first rises through zero at 0.73 eV, but with an ε₂ of 11 that is too damped to count as a plasmon. The lowest zero that is sharp, or has little loss, is the plasmon at 15.23 eV.", "Up to 8 eV, the mean ε₂ of the transitions between bands has a local peak of 29 at 1.1 eV. For light polarised along c, the ε₂ of the transitions between bands is already over 1 at 0.3 eV, the lowest energy that is looked at, so no onset is given. A clear window, in which it stays under 1 just above the plasmon, is looked for only where the plasmon lies under 5 eV.", "At 633 nm, depending on the polarisation, it reflects 49% across c and 55% along c, a contrast of 7 points by the unrounded values.", "The absorption of a small sphere of it in water has no strong, clear peak between 0.5 and 5 eV, but rises to 62 μm² per μm³ by 5 eV. The sphere's plasmon needs ε₁ near −3.5 and a small ε₂.", "From 3.57 eV to 4.14 eV, ε₁ is negative for one polarisation and positive for another, and that is the widest of several such stretches. But to count as hyperbolic it has to be larger in size than ε₂ in both, and no such range is 0.05 eV wide. Within that stretch it comes nearest at 3.88 eV, where ε is 1.1 + 13i across c and −2.1 + 13i along c.", "The remaining notes are on the crystal's structure and ground state.", "DFT often gives a metal weak moments that the real one lacks, so this one's may not be real."]}, "run_times": {"this_property": ["r²SCAN single point with independent-particle optics (10 atoms, 8×8×8 k-mesh, 162 bands, k·p interpolation between the k-points, spin-polarised): 71 s on 16 vCPUs (AMD EPYC)."]}}